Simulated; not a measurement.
{"material": "amorphous Si₀.₉Nb₀.₁O₂.₀₅ on Si", "family": "amorphous insulators on silicon, germanium and other cubic channels", "design": {"channel": "Si", "host": "Si", "guest": "Nb", "share": 0.1, "nitrogen": 0}, "what": "one cell of amorphous Si₀.₉Nb₀.₁O₂.₀₅", "formula": "Nb4O76Si33", "method": "Quenched from the melt with the learned potential PET-MAD, which also gave the vibrations, and relaxed with its cell in r²SCAN (our DFT code). The gap with vibrations is from one snapshot, so its difference from the gap at rest is noisy. A gap is at Γ. It passes over one filled level for every 20 anions, and up to as many empty ones that are spread over fewer than ten atoms. The optical permittivity is from r²SCAN in VASP.", "check_against_measurements": {"summary": "This method failed its check, against internal photoemission from one group on 12 channels and photoemission from seven groups on silicon. Between channels, a change in the insulator's conduction edge over the channel's valence edge was 0.68 eV off (root mean square), where 0.5 was allowed and predicting no change gives 0.70. A change of insulator was 0.69 eV off for electrons, against 0.64, and 0.87 for holes, against 0.92. Without silica, both were about twice as far off as predicting no change. Against internal photoemission, the conduction edges of insulators other than silica lay 0.5 eV too low on silicon, on average, and 0.5 eV too high on germanium. Barriers for holes were 0.7 eV too high on average, and Al₂O₃'s and HfO₂'s on silicon 0.9 to 2.3 eV too high. Nine of the alloy channels weren't compared, SiGe among them. The channel's gap, which the barrier for electrons subtracts, is unchecked, as are the density, the permittivity and the bonds.", "properties": {}}, "caveats": ["By our own rule, a cell is partly crystallised if its cations' strongest Bragg peak is over half a perfect crystal's. Glassy ones have 0.15 to 0.4 of it, and some lie between.", "The hybrid's gaps of these glasses can miss those of real films by about 2 eV either way. Silica's is 9.9 eV against a measured 8.9 (Afanas'ev and Stesmans, 2000)."], "quench_ps": 13.8, "partly_crystallised": false, "density_g_cm3": 2.236, "optical_permittivity_zz": 2.163, "gap_ev": {"r2scan": 4.826, "hse06": 6.043, "dielectric_dependent_pbe0": 9.002, "dielectric_dependent_pbe0_with_vibrations": 8.492}, "cations": {"Nb": {"anions_around": 4.75, "median_bond_angstrom": 1.919}, "Si": {"anions_around": 4.0, "median_bond_angstrom": 1.625}}, "largest_force_left_ev_angstrom": 0.053, "structure_from_learned_potential": {"lattice_angstrom": [[12.229, 0.0, 0.0], [0.0, 12.229, 0.0], [0.0, 0.0, 12.229]], "sites_fractional": [["O", 0.0484, 0.6852, 0.3963], ["O", 0.9404, 0.1342, 0.1736], ["O", 0.8936, 0.4599, 0.3345], ["Si", 0.9336, 0.9282, 0.7993], ["Si", 0.5673, 0.0894, 0.662], ["O", 0.1456, 0.2334, 0.8247], ["O", 0.8861, 0.6617, 0.5978], ["Si", 0.3733, 0.6972, 0.0066], ["Si", 0.4508, 0.3718, 0.1316], ["O", 0.3302, 0.4301, 0.1336], ["Si", 0.157, 0.3644, 0.8345], ["O", 0.4945, 0.7474, 0.0109], ["O", 0.3758, 0.7873, 0.6685], ["Si", 0.7664, 0.4903, 0.3545], ["Si", 0.6604, 0.9553, 0.2287], ["Si", 0.7681, 0.2657, 0.4181], ["Si", 0.2777, 0.8134, 0.5817], ["O", 0.3571, 0.5686, 0.9763], ["Si", 0.7991, 0.7009, 0.5014], ["O", 0.4704, 0.4102, 0.7232], ["O", 0.8665, 0.0421, 0.8106], ["O", 0.2799, 0.5117, 0.5383], ["Si", 0.5949, 0.5451, 0.1985], ["Si", 0.2552, 0.1415, 0.2569], ["O", 0.1875, 0.7818, 0.2666], ["O", 0.4929, 0.591, 0.5337], ["O", 0.6006, 0.0146, 0.3333], ["Nb", 0.4067, 0.5585, 0.4122], ["O", 0.2446, 0.3915, 0.9324], ["O", 0.292, 0.6041, 0.7415], ["O", 0.8487, 0.8048, 0.4359], ["O", 0.0281, 0.2878, 0.3087], ["O", 0.6767, 0.5228, 0.6819], ["O", 0.2451, 0.0477, 0.7614], ["O", 0.4832, 0.0755, 0.9951], ["Si", 0.7364, 0.0294, 0.8093], ["Si", 0.8339, 0.1038, 0.2449], ["O", 0.1817, 0.8547, 0.6647], ["O", 0.2867, 0.1403, 0.9547], ["O", 0.4316, 0.2702, 0.0507], ["O", 0.1522, 0.5316, 0.062], ["O", 0.5327, 0.2464, 0.8598], ["Si", 0.0321, 0.2279, 0.1914], ["O", 0.3017, 0.9175, 0.5008], ["O", 0.2264, 0.0572, 0.3551], ["O", 0.6954, 0.0715, 0.6905], ["O", 0.899, 0.8561, 0.9085], ["O", 0.5823, 0.89, 0.1442], ["Si", 0.0772, 0.8022, 0.3364], ["Si", 0.4219, 0.2884, 0.3531], ["O", 0.3447, 0.1016, 0.1648], ["O", 0.97, 0.8365, 0.2659], ["O", 0.2471, 0.5784, 0.3285], ["O", 0.491, 0.3187, 0.2448], ["O", 0.7041, 0.9018, 0.833], ["O", 0.508, 0.0503, 0.7773], ["O", 0.7359, 0.0503, 0.1724], ["Nb", 0.0196, 0.4551, 0.0224], ["Si", 0.1931, 0.9845, 0.4605], ["O", 0.8897, 0.2937, 0.4703], ["Nb", 0.5393, 0.5434, 0.679], ["O", 0.33, 0.7545, 0.8916], ["O", 0.7167, 0.7532, 0.5962], ["Si", 0.1541, 0.981, 0.6921], ["O", 0.712, 0.7753, 0.0076], ["O", 0.1493, 0.1693, 0.1836], ["O", 0.8924, 0.8533, 0.6971], ["O", 0.4949, 0.6544, 0.7802], ["O", 0.5457, 0.0334, 0.544], ["O", 0.2392, 0.7137, 0.5064], ["O", 0.7553, 0.6033, 0.4243], ["Si", 0.7737, 0.8065, 0.896], ["Si", 0.2875, 0.6951, 0.2601], ["Si", 0.2574, 0.1607, 0.8269], ["Si", 0.9714, 0.37, 0.3944], ["O", 0.0666, 0.4455, 0.4474], ["O", 0.5157, 0.5366, 0.3053], ["Si", 0.2714, 0.4816, 0.0265], ["Si", 0.3712, 0.7065, 0.7737], ["O", 0.3454, 0.2367, 0.7631], ["Si", 0.225, 0.5264, 0.6605], ["O", 0.7136, 0.5029, 0.2352], ["Si", 0.3828, 0.1467, 0.0453], ["O", 0.3005, 0.2498, 0.3169], ["O", 0.1093, 0.5809, 0.6196], ["O", 0.6783, 0.0987, 0.906], ["Si", 0.549, 0.1169, 0.8888], ["O", 0.0547, 0.971, 0.778], ["O", 0.1435, 0.0424, 0.5716], ["Si", 0.4688, 0.2805, 0.7482], ["O", 0.7451, 0.8581, 0.2636], ["O", 0.396, 0.704, 0.3354], ["O", 0.5296, 0.2172, 0.6483], ["O", 0.7834, 0.7056, 0.808], ["O", 0.0417, 0.4205, 0.8713], ["O", 0.0154, 0.3202, 0.0983], ["O", 0.4086, 0.3995, 0.4221], ["Si", 0.6018, 0.7727, 0.0825], ["O", 0.318, 0.7033, 0.1289], ["O", 0.0982, 0.8999, 0.4221], ["O", 0.4837, 0.1855, 0.4074], ["Si", 0.5808, 0.1002, 0.434], ["Si", 0.82, 0.7415, 0.6854], ["Nb", 0.1392, 0.5839, 0.4679], ["O", 0.9061, 0.5335, 0.0407], ["O", 0.7082, 0.3852, 0.4143], ["O", 0.5414, 0.4663, 0.1042], ["O", 0.6894, 0.1724, 0.4692], ["O", 0.7924, 0.2186, 0.2959], ["O", 0.1988, 0.4129, 0.7199], ["O", 0.8664, 0.0123, 0.3386], ["O", 0.6099, 0.6707, 0.165], ["Si", 0.8591, 0.8784, 0.3272]]}, "structure_after_r2scan": {"lattice_angstrom": [[12.805, -0.363, 0.239], [-0.363, 12.252, 0.012], [0.239, 0.012, 11.918]], "sites_fractional": [["O", 0.0342, 0.685, 0.4015], ["O", 0.9532, 0.1387, 0.1708], ["O", 0.888, 0.4559, 0.3165], ["Si", 0.9239, 0.9422, 0.7976], ["Si", 0.5685, 0.0909, 0.6627], ["O", 0.1639, 0.2282, 0.8324], ["O", 0.8869, 0.6646, 0.5978], ["Si", 0.3735, 0.7011, 0.0087], ["Si", 0.4518, 0.371, 0.1314], ["O", 0.3401, 0.4303, 0.1379], ["Si", 0.18, 0.3597, 0.8322], ["O", 0.4872, 0.7637, 0.0141], ["O", 0.354, 0.7916, 0.6651], ["Si", 0.7682, 0.4895, 0.3391], ["Si", 0.6754, 0.9518, 0.229], ["Si", 0.7625, 0.2663, 0.4108], ["Si", 0.2565, 0.817, 0.5868], ["O", 0.375, 0.5714, 0.9794], ["Si", 0.8067, 0.6958, 0.4977], ["O", 0.4772, 0.4079, 0.7352], ["O", 0.858, 0.0517, 0.7985], ["O", 0.2795, 0.5176, 0.5197], ["Si", 0.5963, 0.5452, 0.1954], ["Si", 0.2502, 0.1473, 0.2636], ["O", 0.1843, 0.7821, 0.2718], ["O", 0.4954, 0.5876, 0.5397], ["O", 0.6137, 0.0105, 0.3335], ["Nb", 0.4158, 0.5419, 0.4222], ["O", 0.2642, 0.3915, 0.9294], ["O", 0.301, 0.5946, 0.7331], ["O", 0.8547, 0.8006, 0.4278], ["O", 0.0199, 0.291, 0.3175], ["O", 0.6648, 0.5435, 0.6948], ["O", 0.2405, 0.0431, 0.763], ["O", 0.4827, 0.0778, 0.0056], ["Si", 0.7325, 0.0341, 0.8036], ["Si", 0.8469, 0.1018, 0.2409], ["O", 0.1663, 0.8557, 0.6763], ["O", 0.2931, 0.1267, 0.9578], ["O", 0.4265, 0.2713, 0.0479], ["O", 0.1767, 0.5315, 0.0612], ["O", 0.5403, 0.2439, 0.8637], ["Si", 0.0398, 0.2364, 0.1963], ["O", 0.2821, 0.921, 0.5018], ["O", 0.2093, 0.0569, 0.3548], ["O", 0.6912, 0.0782, 0.6863], ["O", 0.8822, 0.8737, 0.9113], ["O", 0.5911, 0.8907, 0.1504], ["Si", 0.0713, 0.7994, 0.3357], ["Si", 0.4269, 0.2776, 0.3612], ["O", 0.3355, 0.1041, 0.1708], ["O", 0.9761, 0.8355, 0.2576], ["O", 0.1965, 0.5761, 0.3132], ["O", 0.4865, 0.3168, 0.2454], ["O", 0.7023, 0.9041, 0.8243], ["O", 0.5104, 0.0481, 0.7821], ["O", 0.7535, 0.0456, 0.1672], ["Nb", 0.0457, 0.4613, 0.0188], ["Si", 0.1791, 0.9827, 0.4633], ["O", 0.8706, 0.304, 0.4728], ["Nb", 0.5334, 0.5498, 0.6916], ["O", 0.3259, 0.7495, 0.893], ["O", 0.7273, 0.7509, 0.5925], ["Si", 0.1443, 0.9826, 0.6998], ["O", 0.6993, 0.7776, 0.0036], ["O", 0.1549, 0.1895, 0.194], ["O", 0.8934, 0.8614, 0.6936], ["O", 0.4867, 0.6735, 0.7736], ["O", 0.5429, 0.0299, 0.546], ["O", 0.214, 0.7183, 0.5101], ["O", 0.7647, 0.5948, 0.4226], ["Si", 0.7655, 0.8147, 0.893], ["Si", 0.266, 0.6833, 0.2613], ["Si", 0.2651, 0.154, 0.8303], ["Si", 0.9564, 0.3762, 0.3926], ["O", 0.0402, 0.4549, 0.4543], ["O", 0.5225, 0.5329, 0.3092], ["Si", 0.2882, 0.4801, 0.0274], ["Si", 0.365, 0.7077, 0.7687], ["O", 0.3588, 0.2266, 0.7671], ["Si", 0.2309, 0.5182, 0.6505], ["O", 0.7142, 0.5177, 0.2235], ["Si", 0.3823, 0.1445, 0.0486], ["O", 0.3064, 0.2441, 0.3349], ["O", 0.1178, 0.561, 0.6259], ["O", 0.6743, 0.096, 0.9072], ["Si", 0.5516, 0.1153, 0.8945], ["O", 0.0442, 0.9835, 0.7858], ["O", 0.1339, 0.0416, 0.5771], ["Si", 0.4775, 0.2772, 0.7537], ["O", 0.7544, 0.8562, 0.2591], ["O", 0.3675, 0.6677, 0.3413], ["O", 0.5361, 0.2176, 0.6489], ["O", 0.7823, 0.712, 0.8088], ["O", 0.0724, 0.4184, 0.8663], ["O", 0.0313, 0.3292, 0.1018], ["O", 0.4218, 0.3848, 0.4404], ["Si", 0.5935, 0.7765, 0.0818], ["O", 0.3124, 0.7034, 0.1316], ["O", 0.0871, 0.8957, 0.4267], ["O", 0.4866, 0.1722, 0.4002], ["Si", 0.5806, 0.0958, 0.4312], ["Si", 0.8229, 0.7464, 0.6829], ["Nb", 0.1259, 0.588, 0.4638], ["O", 0.9436, 0.5434, 0.0351], ["O", 0.705, 0.3801, 0.3921], ["O", 0.5461, 0.4627, 0.101], ["O", 0.6807, 0.1756, 0.4666], ["O", 0.8011, 0.2113, 0.2936], ["O", 0.2227, 0.3995, 0.709], ["O", 0.8762, 0.009, 0.3328], ["O", 0.5956, 0.671, 0.1608], ["Si", 0.8671, 0.8756, 0.3176]]}, "run_times": ["r²SCAN and HSE06 on the channel's crystal in our DFT code (8 atoms): 26 s on 16 vCPUs (Intel Xeon).", "melt, quench and vibrations of the glass with PET-MAD, 6 runs (113 atoms): 2,603 to 3,051 s each on 4 vCPUs (AMD EPYC).", "r²SCAN relaxation of the glass in our DFT code, 6 runs (113 atoms): 96 to 999 s each on 16 vCPUs (AMD EPYC, Intel Xeon).", "levels of the glass in our DFT code, once with HSE06 and twice with dielectric-dependent PBE0, 6 runs (113 atoms): 192 to 512 s each on 16 vCPUs (AMD EPYC, Intel Xeon).", "melt and quench of the insulator on the channel with PET-MAD, 10 runs (229 atoms): 952 to 2,413 s each on 16 vCPUs (AMD EPYC).", "r²SCAN relaxation of the stack in our DFT code, 10 runs (229 atoms): 85 to 433 s each on 16 vCPUs (AMD EPYC, Intel Xeon)."]}